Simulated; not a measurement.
{"formula": "IrCu4Zn5", "space_group": "P4/mmm", "property": "relaxed structure and formation energy", "method": {"name": "r²SCAN", "program": "dft", "known_error": "On alloys and other crystals with few anions or none in our tests, it missed measured formation enthalpies by 0.05 eV per atom and volumes by 1.5% on average. Its competing phases and elements may have used any of our builds. Put on one zero, their energies agreed within 0.13 meV per atom in nine of ten, but about one magnetic run in fifty ended in another state."}, "notes": ["A learned potential took the relaxation's first steps, and DFT finished it. No distortion of lower symmetry was looked for, except any that an order of spins or orbitals brings, so the crystal may be unstable against one.", "The values with spin–orbit coupling rest on a further run, with no atom moved. All the others leave it out.", "The hull is built from a list of measured and predicted phases of these elements, in the same method. Most of those were relaxed by a learned potential and then loosely by DFT, which in a few left the potential's cell as it was.", "In our tests the cohesive energies of 22 transition metals missed by 0.4 eV per atom on average, and a compound carries its elements' errors in proportion.", "The states at the Fermi level are averaged over about 0.1 eV.", "A label such as Cu1 counts that element's sites, in the structure's order.", "The formation energy is relative to fcc Ir, fcc Cu and hcp Zn.", "Our list of phases has no other structure of this formula, so none was compared."], "values": {"formation_energy_eV_per_atom": -0.137, "energy_above_hull_meV_per_atom": 37, "cohesive_energy_eV_per_atom": 3.14, "band_gap_eV": 0.0, "states_at_fermi_level_per_eV_per_atom": 0.25, "unenhanced_sommerfeld_coefficient_mJ_per_K2_per_mol_of_atoms": 0.59, "density_g_per_cm3": 10.13, "volume_Å3_per_atom": 12.68, "magnetic_order": "none", "formation_energy_with_spin_orbit_eV_per_atom": -0.133, "band_gap_with_spin_orbit_eV": 0.0, "states_at_fermi_level_with_spin_orbit_per_eV_per_atom": 0.25, "dimensions_of_bonding": 3, "is_polar": false, "nearest_neighbours_Å": {"Cu–Zn": 2.53, "Ir–Zn": 2.59}, "neighbours": {"Ir": "8 Zn at 2.59 Å, 2 Cu at 2.90 Å and 4 Ir at 2.99 Å", "Cu1": "8 Zn at 2.54 Å, 5 Cu (1 at 2.80 and 4 at 2.99 Å) and 1 Ir at 2.90 Å", "Cu2": "8 Zn (4 at 2.53 and 4 at 2.54 Å) and 2 Cu at 2.80 and 2.81 Å", "Zn1": "8 Cu at 2.54 Å and 6 Zn (2 at 2.79 and 4 at 2.99 Å)", "Zn2": "4 Cu at 2.54 Å, 4 Ir at 2.59 Å and 6 Zn (1 at 2.82, 1 at 2.98 and 4 at 2.99 Å)", "Zn3": "8 Cu (4 at 2.53 and 4 at 2.54 Å) and 6 Zn (1 at 2.79, 1 at 2.82 and 4 at 2.99 Å)"}, "lowest_mixture_of_other_formulas": [{"formula": "IrCu2Zn4", "space_group": "I4/mmm", "share_of_atoms": 0.7, "formation_energy_eV_per_atom": -0.211, "structure_is_from": "our own calculations"}, {"formula": "Cu3Zn", "space_group": "Pm-3m", "share_of_atoms": 0.232, "formation_energy_eV_per_atom": -0.076, "structure_is_by_analogy": true}, {"formula": "Cu5Zn8", "space_group": "I-43m", "share_of_atoms": 0.068, "formation_energy_eV_per_atom": -0.126, "structure_is_from": "the Materials Project"}], "energy_above_that_mixture_meV_per_atom": 37}, "structure": {"cell": {"a": 2.988, "c": 14.204}, "sites": [["Ir", "1a", 0, 0, 0], ["Cu", "2g", 0, 0, 0.204], ["Cu", "2g", 0, 0, 0.401], ["Zn", "1d", 0.5, 0.5, 0.5], ["Zn", "2h", 0.5, 0.5, 0.1049], ["Zn", "2h", 0.5, 0.5, 0.3034]], "relaxed_in": "r²SCAN", "before_relaxation": {"source": "a calculated one from the Alexandria database", "space_group": "P4/mmm", "cell": {"a": 3.016, "c": 14.561}, "sites": [["Ir", "1a", 0, 0, 0], ["Cu", "2g", 0, 0, 0.2043], ["Cu", "2g", 0, 0, 0.4012], ["Zn", "1d", 0.5, 0.5, 0.5], ["Zn", "2h", 0.5, 0.5, 0.1038], ["Zn", "2h", 0.5, 0.5, 0.3029]]}}, "notes_on_the_results": {"notes": ["No lower state came from starting with parallel or opposed spins."]}, "run_times": {"relaxation_and_ground_state": ["The learned potential PET-MAD, first guess at the structure, which DFT may not use (10 atoms): 14 s on 4 vCPUs (AMD EPYC).", "r²SCAN single point, 9 runs: from 10 s (10 atoms, 64 k-points, spin-polarised) to 36 s (20 atoms, 144 k-points, spin-polarised, light settings) on 4 vCPUs (AMD EPYC), summing to 3.1 min.", "r²SCAN single point (20 atoms, 144 k-points, spin-polarised, light settings): 18 s on 16 vCPUs (AMD EPYC).", "r²SCAN relaxation (10 atoms, 288 k-points, 7 steps): 27 s on 4 vCPUs (AMD EPYC).", "r²SCAN relaxation (10 atoms, 676 k-points, 5 steps): 13 s on 16 vCPUs (AMD EPYC).", "r²SCAN single point with band energies (10 atoms, 324 k-points, bands at 175 k-points): 9 s on 16 vCPUs (AMD EPYC).", "r²SCAN single point with density of states (10 atoms, 162 k-points, 1,296-point k-mesh for the density of states): 17 s on 4 vCPUs (AMD EPYC).", "r²SCAN+SOC single point with density of states (10 atoms, 162 k-points, 1,296-point k-mesh for the density of states): 23 s on 16 vCPUs (AMD EPYC).", "Together these used 33 vCPU-minutes."]}}